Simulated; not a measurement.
{"material": "NiAs on 3C-SiC(001)", "family": "contacts to silicon carbide", "design": {"semiconductor": "3C-SiC", "face": "(001)", "contact": "NiAs"}, "name": "NiAs on 3C-SiC(001)", "semiconductor": "3C-SiC", "semiconductor_face": "(001)", "contact": "NiAs", "contact_structure": "NiAs type", "contact_space_group": "P6_3/mmc", "spin": "none, so any magnetic order is left out", "terminating_element": null, "segregated_element": null, "method": "Periodic cells of alternating semiconductor and contact, each with two interfaces and its own orientation of the contact, which takes the strain. The learned potential PET-MAD chose each cell's endings and arrangement. Our DFT code then relaxed all but the semiconductor's middle in r²SCAN (PAW, 480 eV). A barrier joins r²SCAN's Fermi level to the bulk's HSE06 band edges through the electrostatic potential in that middle, with spin–orbit coupling in the valence edge. It and the interface energy are means of the cell's two interfaces. The interface energy is against the bulk semiconductor and the strained contact, whose strain energy is the learned potential's, at the chemical potentials given, which are in the middle of any range that is left free, and against the pure element for any added atoms. That with no reservoir has each cell at the potentials that favour it least, of those that the two crystals allow. A relaxation has settled once its forces are under 0.12 eV/Å and the next step promises under 0.03 eV, or once they are under 0.35 eV/Å and two steps have gained under 0.03 eV.", "check_against_measurements": {"summary": "This method failed its comparison with measurements on such contacts. Against 8 published barriers of cleanly laid or reacted contacts on bare 6H-SiC, it was 0.39 eV off (root mean square), and 0.18 eV too high on average. Seven more, on oxygen-covered 3C-SiC, were 0.71 eV too low. Over all 15, the difference between two contacts was 0.51 eV off, which is worse than the 0.41 eV of predicting none, and had the right sign in only 12 of 23 pairs that differ by 0.2 eV or more. Most compounds, and interface energies, are unchecked. The calculated gaps are 0.11 to 0.14 eV under the measured ones in Hara's thesis (Kyoto University). So these values are this method's, and aren't known to be a real contact's.", "properties": {}}, "notes": ["arsenic's chemical potential is against its layers as r²SCAN relaxed them, which lie much further apart than in grey arsenic", "every interface is clean and at 0 K; the search lets the outer 3 to 4 Å of each crystal mix, which for a reactive metal can take up most or all of the contact, as that may be only 11 Å thick", "the search is short and can miss the lowest arrangement, and the barriers have no image lowering or band bending", "the k-mesh is shifted to leave out the zone's centre, so states at a band's very edge aren't sampled; a negative barrier means that the Fermi level lies in the band, and its size is rough", "VASP supplied the band edges' small steps from the k-mesh to the true extrema, and the spin–orbit shift"], "electron_barrier_eV": 0.69, "hole_barrier_eV": 1.53, "hse06_band_gap_eV": 2.22, "interface_energy_J_per_m2": 1.37, "interface_energy_with_no_reservoir_J_per_m2": 1.94, "values_are": "means over the cells", "cells_without_a_result": 0, "barrier_standard_error_eV": 0.14, "barrier_standard_error_is": "from the 0.27 eV by which such a contact's cells usually scatter", "chemical_potentials_against_the_elements_eV": {"Si": -0.36, "C": -0.36, "Ni": -0.29, "As": -0.29}, "cells": [{"contact_face": "(0001)", "contact_strains_percent": [-1.3, -2.3], "area_angstrom2": 75.8, "formula": "C72As35Ni44Si80", "electron_barrier_eV": 0.74, "hole_barrier_eV": 1.48, "interface_energy_J_per_m2": 1.3, "k_mesh": [4, 2, 1], "largest_force_eV_per_angstrom": 0.077, "relaxation_settled": true, "thickest_mixed_layer_angstrom": 0.0, "contact_atoms": 79, "contact_atoms_over_3.6_angstrom_from_the_semiconductors": 50, "structure_from_the_learned_potential": {"lattice_angstrom": [[-6.157, 0.0, 0.0], [-3.079, -12.314, 0.0], [-0.199, 1.271, 35.714]], "species": ["Ni", "Ni", "Ni", "Ni", "Ni", "Ni", "Ni", "As", "As", "As", "As", "As", "As", "As", "Ni", "Ni", "Ni", "Ni", "Ni", "Ni", "Ni", "Ni", "Si", "Si", "Si", "Si", "Si", "Si", "Si", "Si", "C", "C", "C", "C", "C", "C", "C", "C", "Si", "Si", "Si", "Si", "Si", "Si", "Si", "Si", "C", "C", "C", "C", "C", "C", "C", "C", "Si", "Si", "Si", "Si", "Si", "Si", "Si", "Si", "C", "C", "C", "C", "C", "C", "C", "C", "Si", "Si", "Si", "Si", "Si", "Si", "Si", "Si", "C", "C", "C", "C", "C", "C", "C", "C", "Si", "Si", "Si", "Si", "Si", "Si", "Si", "Si", "C", "C", "C", "C", "C", "C", "C", "C", "Si", "Si", "Si", "Si", "Si", "Si", "Si", "Si", "C", "C", "C", "C", "C", "C", "C", "C", "Si", "Si", "Si", "Si", "Si", "Si", "Si", "Si", "C", "C", "C", "C", "C", "C", "C", "C", "Si", "Si", "Si", "Si", "Si", "Si", "Si", "Si", "C", "C", "C", "C", "C", "C", "C", "C", "Si", "Si", "Si", "Si", "Si", "Si", "Si", "Si", "C", "C", "C", "C", "C", "C", "C", "C", "Si", "Si", "Si", "Si", "Si", "Si", "Si", "Si", "Ni", "Ni", "Ni", "Ni", "Ni", "Ni", "Ni", "Ni", "As", "As", "As", "As", "As", "As", "As", "Ni", "Ni", "Ni", "Ni", "Ni", "Ni", "Ni", "As", "As", "As", "As", "As", "As", "As", "Ni", "Ni", "Ni", "Ni", "Ni", "Ni", "Ni", "As", "As", "As", "As", "As", "As", "As", "Ni", "Ni", "Ni", "Ni", "Ni", "Ni", "Ni", "As", "As", "As", "As", "As", "As", "As"], "cartesian_positions_angstrom": [[-6.457, -10.767, -14.622], [-6.466, -7.606, -14.609], [-3.357, -5.489, -14.613], [-3.052, -2.154, -14.592], [-6.278, -3.883, -14.573], [-0.34, -0.669, -14.554], [-3.169, -9.207, -14.399], [-4.335, -0.355, -13.596], [-4.383, -7.288, -13.483], [-4.384, -11.131, -13.469], [-7.46, -5.744, -13.474], [-4.19, -3.678, -13.134], [-7.299, -9.21, -12.962], [-1.096, -2.398, -12.927], [-3.206, -1.662, -12.1], [-6.342, -11.126, -12.096], [-6.31, -7.319, -12.083], [-6.2, -4.457, -12.081], [-3.246, -5.42, -12.044], [-6.014, -0.746, -11.981], [-2.868, -7.942, -11.95], [-2.861, -10.49, -11.948], [-4.631, -10.775, -10.445], [-1.587, -4.66, -10.426], [-4.623, -7.674, -10.43], [-1.59, -1.476, -10.422], [-4.673, -4.665, -10.379], [-4.604, -1.505, -10.357], [-7.641, -7.669, -10.276], [-7.644, -10.801, -10.272], [-1.558, -3.066, -9.343], [-4.63, -3.086, -9.308], [-4.621, -9.229, -9.302], [-4.626, -12.287, -9.267], [-4.633, -6.171, -9.243], [-1.54, -6.133, -9.214], [-7.654, -9.233, -9.216], [-4.608, -0.012, -9.192], [-6.179, -3.08, -8.218], [-3.083, -3.072, -8.212], [-3.08, -9.232, -8.187], [-3.091, -6.15, -8.162], [-0.015, 0.002, -8.164], [-6.123, -9.231, -8.154], [-6.157, -6.152, -8.148], [-6.14, -12.308, -8.146], [-6.169, -1.551, -7.097], [-3.086, -4.6, -7.093], [-3.075, -1.548, -7.088], [-6.163, -4.6, -7.089], [-3.083, -7.697, -7.083], [-3.082, -10.768, -7.084], [-6.149, -7.694, -7.066], [-6.142, -10.768, -7.064], [-4.622, -1.543, -6.001], [-1.545, -4.611, -5.996], [-4.622, -4.604, -5.996], [-1.541, -1.548, -5.992], [-7.695, -10.771, -5.992], [-7.698, -7.698, -5.99], [-4.614, -7.693, -5.982], [-4.61, -10.772, -5.979], [-7.698, -9.235, -4.898], [-1.541, -6.154, -4.904], [-1.54, -3.08, -4.897], [-4.616, -9.233, -4.893], [-4.617, -6.148, -4.902], [-4.619, -3.074, -4.9], [-4.62, -0.001, -4.907], [-1.538, -0.004, -4.9], [-6.157, -12.314, -3.81], [-6.157, -9.236, -3.81], [-6.157, -6.157, -3.81], [-3.079, -12.314, -3.81], [-3.079, -9.236, -3.81], [-3.079, -6.157, -3.81], [-3.079, -3.079, -3.81], [-6.157, -3.079, -3.81], [-6.157, -10.775, -2.721], [-6.157, -7.696, -2.721], [-6.157, -4.618, -2.721], [-3.079, -10.775, -2.721], [-3.079, -7.696, -2.721], [-3.079, -4.618, -2.721], [-3.079, -1.539, -2.721], [-6.157, -1.539, -2.721], [-1.539, -1.539, -1.633], [-4.618, -10.775, -1.633], [-4.618, -7.696, -1.633], [-4.618, -1.539, -1.633], [-7.696, -10.775, -1.633], [-7.696, -7.696, -1.633], [-1.539, -4.618, -1.633], [-4.618, -4.618, -1.633], [-1.539, 0.0, -0.544], [-4.618, -9.236, -0.544], [-4.618, -6.157, -0.544], [-4.618, 0.0, -0.544], [-7.696, -9.236, -0.544], [-1.539, -6.157, -0.544], [-1.539, -3.079, -0.544], [-4.618, -3.079, -0.544], [-6.157, -3.079, 0.544], [-3.079, -12.314, 0.544], [-3.079, -9.236, 0.544], [-3.079, -3.079, 0.544], [-6.157, -12.314, 0.544], [-6.157, -9.236, 0.544], [-6.157, -6.157, 0.544], [-3.079, -6.157, 0.544], [-6.157, -1.539, 1.633], [-3.079, -10.775, 1.633], [-3.079, -7.696, 1.633], [-3.079, -1.539, 1.633], [-6.157, -10.775, 1.633], [-6.157, -7.696, 1.633], [-6.157, -4.618, 1.633], [-3.079, -4.618, 1.633], [-4.618, -4.618, 2.721], [-4.618, -1.539, 2.721], [-7.696, -10.775, 2.721], [-1.539, -4.618, 2.721], [-1.539, -1.539, 2.721], [-4.618, -10.775, 2.721], [-4.618, -7.696, 2.721], [-7.696, -7.696, 2.721], [-4.618, -3.079, 3.81], [-7.696, -12.314, 3.81], [-7.696, -9.236, 3.81], [-1.539, -3.079, 3.81], [-4.618, -12.314, 3.81], [-4.618, -9.236, 3.81], [-4.618, -6.157, 3.81], [-1.539, -6.157, 3.81], [-3.075, -6.158, 4.908], [-3.077, -3.09, 4.897], [-6.157, -12.313, 4.893], [-6.16, -6.159, 4.916], [-6.158, -3.091, 4.901], [-3.078, -12.318, 4.893], [-3.077, -9.227, 4.898], [-6.158, -9.227, 4.902], [-3.078, -10.769, 5.967], [-3.077, -1.548, 5.966], [-6.159, -10.767, 5.977], [-6.16, -1.551, 5.975], [-3.072, -7.693, 6.006], [-3.072, -4.625, 6.006], [-6.162, -4.621, 6.019], [-6.163, -7.698, 6.02], [-4.611, -10.778, 7.049], [-4.612, -1.542, 7.047], [-7.704, -10.758, 7.056], [-1.546, -1.563, 7.054], [-4.608, -7.701, 7.102], [-4.608, -4.62, 7.102], [-7.704, -7.696, 7.129], [-1.547, -4.624, 7.128], [-7.693, -12.299, 8.097], [-1.535, -0.024, 8.096], [-4.602, -3.056, 8.152], [-4.602, -9.263, 8.156], [-4.607, -6.161, 8.192], [-1.562, -3.066, 8.203], [-7.719, -9.255, 8.206], [-7.694, -6.16, 8.248], [-6.147, -0.076, 9.176], [-6.146, -12.255, 9.175], [-6.142, -3.041, 9.244], [-6.143, -9.276, 9.248], [-3.107, -2.979, 9.349], [-3.107, -9.335, 9.352], [-6.125, -6.162, 9.35], [-3.092, -6.161, 9.353], [-5.96, -1.524, 10.883], [-5.948, -10.804, 10.875], [-5.853, -4.488, 10.926], [-5.862, -7.831, 10.933], [-3.409, -1.144, 10.994], [-3.416, -11.182, 10.989], [-3.368, -4.548, 10.995], [-3.363, -7.772, 11.004], [-4.561, -6.156, 12.184], [-7.65, -11.537, 12.161], [-4.491, -2.789, 12.183], [-4.493, -9.534, 12.169], [-1.491, -0.781, 12.202], [-1.502, -4.432, 12.244], [-7.659, -7.892, 12.289], [-6.573, -2.653, 13.362], [-6.566, -9.693, 13.371], [-6.566, -6.147, 13.429], [-3.516, -11.389, 13.512], [-3.533, -0.901, 13.513], [-3.47, -4.428, 13.565], [-3.506, -7.891, 13.568], [-5.546, -4.397, 14.814], [-2.415, -2.63, 14.729], [-5.549, -0.894, 14.747], [-5.526, -7.925, 14.812], [-2.41, -6.16, 14.778], [-5.554, -11.418, 14.765], [-2.416, -9.681, 14.739], [-6.568, -6.201, 16.054], [-3.472, -4.365, 16.041], [-6.566, -2.612, 16.013], [-6.582, -9.638, 16.031], [-3.379, -7.932, 16.056], [-3.452, -0.89, 16.023], [-3.502, -11.473, 16.02], [-1.424, -4.404, 17.256], [-4.514, -2.645, 17.318], [-1.425, -0.871, 17.377], [-7.582, -7.92, 17.472], [-4.5, -6.158, 17.249], [-7.588, -11.43, 17.227], [-4.498, -9.683, 17.246], [-6.521, -6.09, 18.597], [-3.454, -4.429, 18.575], [-6.553, -2.687, 18.567], [-6.514, -9.735, 18.584], [-3.538, -7.91, 18.603], [-3.515, -0.854, 18.562], [-3.411, -11.41, 18.587], [-5.534, -4.389, 19.874], [-2.406, -2.622, 19.79], [-5.486, -0.918, 19.83], [-5.502, -7.917, 19.831], [-2.489, -6.179, 19.86], [-5.496, -11.448, 19.801], [-2.485, -9.657, 19.848]]}, "structure_relaxed_in_r2scan": {"lattice_angstrom": [[-6.157, 0.0, 0.0], [-3.079, -12.314, 0.0], [-0.167, 1.297, 35.731]], "species": ["Ni", "Ni", "Ni", "Ni", "Ni", "Ni", "Ni", "As", "As", "As", "As", "As", "As", "As", "Ni", "Ni", "Ni", "Ni", "Ni", "Ni", "Ni", "Ni", "Si", "Si", "Si", "Si", "Si", "Si", "Si", "Si", "C", "C", "C", "C", "C", "C", "C", "C", "Si", "Si", "Si", "Si", "Si", "Si", "Si", "Si", "C", "C", "C", "C", "C", "C", "C", "C", "Si", "Si", "Si", "Si", "Si", "Si", "Si", "Si", "C", "C", "C", "C", "C", "C", "C", "C", "Si", "Si", "Si", "Si", "Si", "Si", "Si", "Si", "C", "C", "C", "C", "C", "C", "C", "C", "Si", "Si", "Si", "Si", "Si", "Si", "Si", "Si", "C", "C", "C", "C", "C", "C", "C", "C", "Si", "Si", "Si", "Si", "Si", "Si", "Si", "Si", "C", "C", "C", "C", "C", "C", "C", "C", "Si", "Si", "Si", "Si", "Si", "Si", "Si", "Si", "C", "C", "C", "C", "C", "C", "C", "C", "Si", "Si", "Si", "Si", "Si", "Si", "Si", "Si", "C", "C", "C", "C", "C", "C", "C", "C", "Si", "Si", "Si", "Si", "Si", "Si", "Si", "Si", "C", "C", "C", "C", "C", "C", "C", "C", "Si", "Si", "Si", "Si", "Si", "Si", "Si", "Si", "Ni", "Ni", "Ni", "Ni", "Ni", "Ni", "Ni", "Ni", "As", "As", "As", "As", "As", "As", "As", "Ni", "Ni", "Ni", "Ni", "Ni", "Ni", "Ni", "As", "As", "As", "As", "As", "As", "As", "Ni", "Ni", "Ni", "Ni", "Ni", "Ni", "Ni", "As", "As", "As", "As", "As", "As", "As", "Ni", "Ni", "Ni", "Ni", "Ni", "Ni", "Ni", "As", "As", "As", "As", "As", "As", "As"], "cartesian_positions_angstrom": [[-6.517, -10.737, -14.581], [-6.498, -7.645, -14.591], [-3.347, -5.542, -14.593], [-3.005, -2.125, -14.56], [-6.215, -3.942, -14.562], [-0.337, -0.641, -14.53], [-3.062, -9.241, -14.396], [-4.314, -0.35, -13.556], [-4.356, -7.358, -13.628], [-4.39, -11.105, -13.534], [-7.39, -5.777, -13.467], [-4.174, -3.723, -13.088], [-7.331, -9.18, -12.855], [-1.098, -2.4, -12.912], [-3.197, -1.688, -12.094], [-6.26, -11.072, -12.104], [-6.12, -7.37, -12.087], [-6.214, -4.432, -12.081], [-3.087, -5.389, -12.018], [-6.002, -0.776, -11.976], [-3.087, -8.001, -11.911], [-2.958, -10.483, -11.916], [-4.635, -10.781, -10.394], [-1.556, -4.642, -10.39], [-4.643, -7.685, -10.335], [-1.576, -1.48, -10.407], [-4.651, -4.676, -10.392], [-4.596, -1.525, -10.344], [-7.668, -7.672, -10.342], [-7.644, -10.812, -10.295], [-1.547, -3.062, -9.33], [-4.621, -3.1, -9.312], [-4.638, -9.242, -9.271], [-4.629, -12.299, -9.253], [-4.636, -6.164, -9.23], [-1.532, -6.146, -9.237], [-7.655, -9.235, -9.251], [-4.6, -0.019, -9.21], [-6.166, -3.087, -8.212], [-3.077, -3.074, -8.207], [-3.072, -9.238, -8.195], [-3.081, -6.153, -8.167], [-0.005, -0.005, -8.168], [-6.145, -9.237, -8.148], [-6.162, -6.156, -8.145], [-6.145, -12.315, -8.141], [-6.162, -1.554, -7.097], [-3.079, -4.605, -7.094], [-3.074, -1.553, -7.084], [-6.162, -4.606, -7.085], [-3.078, -7.701, -7.09], [-3.079, -10.773, -7.087], [-6.155, -7.698, -7.064], [-6.15, -10.774, -7.061], [-4.62, -1.546, -5.998], [-1.542, -4.613, -5.993], [-4.618, -4.609, -5.996], [-1.538, -1.551, -5.992], [-7.697, -10.775, -5.988], [-7.698, -7.699, -5.988], [-4.613, -7.695, -5.987], [-4.612, -10.773, -5.982], [-7.699, -9.237, -4.898], [-1.542, -6.156, -4.904], [-1.539, -3.082, -4.897], [-4.615, -9.233, -4.897], [-4.616, -6.152, -4.904], [-4.618, -3.077, -4.901], [-4.62, -0.004, -4.905], [-1.536, -0.006, -4.904], [-6.157, -12.314, -3.81], [-6.157, -9.236, -3.81], [-6.157, -6.157, -3.81], [-3.079, -12.314, -3.81], [-3.079, -9.236, -3.81], [-3.079, -6.157, -3.81], [-3.079, -3.079, -3.81], [-6.157, -3.079, -3.81], [-6.157, -10.775, -2.721], [-6.157, -7.696, -2.721], [-6.157, -4.618, -2.721], [-3.079, -10.775, -2.721], [-3.079, -7.696, -2.721], [-3.079, -4.618, -2.721], [-3.079, -1.539, -2.721], [-6.157, -1.539, -2.721], [-1.539, -1.539, -1.633], [-4.618, -10.775, -1.633], [-4.618, -7.696, -1.633], [-4.618, -1.539, -1.633], [-7.696, -10.775, -1.633], [-7.696, -7.696, -1.633], [-1.539, -4.618, -1.633], [-4.618, -4.618, -1.633], [-1.539, 0.0, -0.544], [-4.618, -9.236, -0.544], [-4.618, -6.157, -0.544], [-4.618, 0.0, -0.544], [-7.696, -9.236, -0.544], [-1.539, -6.157, -0.544], [-1.539, -3.079, -0.544], [-4.618, -3.079, -0.544], [-6.157, -3.079, 0.544], [-3.079, -12.314, 0.544], [-3.079, -9.236, 0.544], [-3.079, -3.079, 0.544], [-6.157, -12.314, 0.544], [-6.157, -9.236, 0.544], [-6.157, -6.157, 0.544], [-3.079, -6.157, 0.544], [-6.157, -1.539, 1.633], [-3.079, -10.775, 1.633], [-3.079, -7.696, 1.633], [-3.079, -1.539, 1.633], [-6.157, -10.775, 1.633], [-6.157, -7.696, 1.633], [-6.157, -4.618, 1.633], [-3.079, -4.618, 1.633], [-4.618, -4.618, 2.721], [-4.618, -1.539, 2.721], [-7.696, -10.775, 2.721], [-1.539, -4.618, 2.721], [-1.539, -1.539, 2.721], [-4.618, -10.775, 2.721], [-4.618, -7.696, 2.721], [-7.696, -7.696, 2.721], [-4.618, -3.079, 3.81], [-7.696, -12.314, 3.81], [-7.696, -9.236, 3.81], [-1.539, -3.079, 3.81], [-4.618, -12.314, 3.81], [-4.618, -9.236, 3.81], [-4.618, -6.157, 3.81], [-1.539, -6.157, 3.81], [-3.077, -6.156, 4.905], [-3.078, -3.086, 4.897], [-6.158, -12.31, 4.894], [-6.16, -6.158, 4.917], [-6.158, -3.086, 4.904], [-3.079, -12.316, 4.893], [-3.078, -9.227, 4.897], [-6.158, -9.228, 4.904], [-3.075, -10.77, 5.967], [-3.075, -1.543, 5.968], [-6.157, -10.768, 5.984], [-6.157, -1.546, 5.98], [-3.072, -7.691, 5.997], [-3.072, -4.621, 6.0], [-6.159, -4.617, 6.018], [-6.159, -7.699, 6.019], [-4.605, -10.774, 7.056], [-4.607, -1.538, 7.053], [-7.707, -10.76, 7.061], [-1.548, -1.552, 7.059], [-4.603, -7.699, 7.1], [-4.604, -4.614, 7.102], [-7.708, -7.694, 7.119], [-1.549, -4.618, 7.121], [-7.684, -12.301, 8.114], [-1.523, -0.014, 8.113], [-4.597, -3.053, 8.16], [-4.596, -9.256, 8.16], [-4.598, -6.158, 8.187], [-1.57, -3.061, 8.196], [-7.728, -9.25, 8.195], [-7.688, -6.157, 8.232], [-6.137, -0.084, 9.189], [-6.136, -12.227, 9.18], [-6.156, -3.017, 9.213], [-6.157, -9.287, 9.212], [-3.104, -2.981, 9.348], [-3.103, -9.321, 9.349], [-6.125, -6.168, 9.322], [-3.08, -6.16, 9.312], [-5.961, -1.558, 10.905], [-5.931, -10.76, 10.885], [-5.755, -4.47, 10.867], [-5.776, -7.85, 10.889], [-3.344, -1.102, 11.032], [-3.346, -11.195, 11.03], [-3.299, -4.599, 10.999], [-3.288, -7.708, 11.012], [-4.522, -6.148, 12.187], [-7.573, -11.536, 12.188], [-4.416, -2.804, 12.104], [-4.423, -9.501, 12.095], [-1.422, -0.744, 12.243], [-1.398, -4.434, 12.167], [-7.566, -7.86, 12.257], [-6.506, -2.66, 13.366], [-6.479, -9.65, 13.387], [-6.5, -6.123, 13.444], [-3.402, -11.351, 13.535], [-3.463, -0.925, 13.528], [-3.324, -4.337, 13.549], [-3.442, -7.922, 13.564], [-5.46, -4.376, 14.749], [-2.322, -2.61, 14.786], [-5.467, -0.886, 14.765], [-5.442, -7.922, 14.866], [-2.344, -6.146, 14.746], [-5.481, -11.407, 14.715], [-2.338, -9.661, 14.76], [-6.501, -6.166, 16.05], [-3.459, -4.386, 16.043], [-6.474, -2.614, 16.035], [-6.537, -9.653, 16.058], [-3.32, -7.899, 16.083], [-3.374, -0.861, 16.047], [-3.486, -11.483, 16.049], [-1.378, -4.39, 17.226], [-4.472, -2.64, 17.338], [-1.392, -0.86, 17.412], [-7.538, -7.912, 17.486], [-4.458, -6.136, 17.304], [-7.549, -11.442, 17.226], [-4.454, -9.681, 17.248], [-6.465, -6.098, 18.608], [-3.341, -4.369, 18.579], [-6.542, -2.647, 18.577], [-6.443, -9.723, 18.606], [-3.516, -7.913, 18.608], [-3.493, -0.884, 18.596], [-3.309, -11.448, 18.614], [-5.446, -4.355, 19.79], [-2.326, -2.618, 19.919], [-5.398, -0.905, 19.955], [-5.419, -7.916, 19.929], [-2.422, -6.164, 19.831], [-5.416, -11.459, 19.762], [-2.407, -9.647, 19.807]]}}, {"contact_face": "(0001)", "contact_strains_percent": [2.6, -1.3], "area_angstrom2": 56.9, "formula": "C54As30Ni36Si60", "electron_barrier_eV": 0.63, "hole_barrier_eV": 1.59, "interface_energy_J_per_m2": 1.4, "rough_electron_barriers_at_the_semiconductors_upper_and_lower_faces_from_the_field_in_its_middle_eV": [0.86, 0.4], "k_mesh": [6, 4, 1], "largest_force_eV_per_angstrom": 0.054, "relaxation_settled": true, "thickest_mixed_layer_angstrom": 0.0, "contact_atoms": 66, "contact_atoms_over_3.6_angstrom_from_the_semiconductors": 47, "structure_from_the_learned_potential": {"lattice_angstrom": [[-6.157, 0.0, 0.0], [-3.079, -9.236, 0.0], [3.313, 2.759, 37.841]], "species": ["Ni", "Ni", "Ni", "Ni", "Ni", "As", "As", "As", "As", "As", "Ni", "Ni", "Ni", "Ni", "Ni", "Si", "Si", "Si", "Si", "Si", "Si", "C", "C", "C", "C", "C", "C", "Si", "Si", "Si", "Si", "Si", "Si", "C", "C", "C", "C", "C", "C", "Si", "Si", "Si", "Si", "Si", "Si", "C", "C", "C", "C", "C", "C", "Si", "Si", "Si", "Si", "Si", "Si", "C", "C", "C", "C", "C", "C", "Si", "Si", "Si", "Si", "Si", "Si", "C", "C", "C", "C", "C", "C", "Si", "Si", "Si", "Si", "Si", "Si", "C", "C", "C", "C", "C", "C", "Si", "Si", "Si", "Si", "Si", "Si", "C", "C", "C", "C", "C", "C", "Si", "Si", "Si", "Si", "Si", "Si", "C", "C", "C", "C", "C", "C", "Si", "Si", "Si", "Si", "Si", "Si", "C", "C", "C", "C", "C", "C", "Si", "Si", "Si", "Si", "Si", "Si", "Ni", "Ni", "Ni", "Ni", "Ni", "Ni", "As", "As", "As", "As", "As", "Ni", "Ni", "Ni", "Ni", "Ni", "As", "As", "As", "As", "As", "Ni", "Ni", "Ni", "Ni", "Ni", "As", "As", "As", "As", "As", "Ni", "Ni", "Ni", "Ni", "Ni", "As", "As", "As", "As", "As", "Ni", "Ni", "Ni", "Ni", "Ni", "As", "As", "As", "As", "As"], "cartesian_positions_angstrom": [[-2.787, -8.039, -14.53], [-2.781, -4.259, -14.528], [-2.882, -0.609, -14.469], [-5.972, -2.472, -14.464], [-6.045, -6.159, -14.486], [-3.867, -6.149, -13.671], [-3.942, -2.632, -13.194], [-0.862, -0.434, -13.197], [-6.868, -4.341, -12.518], [-6.865, -7.952, -12.515], [-3.087, -7.621, -12.096], [-3.09, -4.679, -12.095], [-3.001, -0.947, -12.028], [-6.082, -2.114, -12.025], [-5.399, -6.143, -11.985], [-4.581, -1.513, -10.42], [-1.506, -1.556, -10.418], [-4.447, -7.642, -10.348], [-4.448, -4.664, -10.347], [-1.773, -4.618, -10.307], [-7.93, -7.687, -10.306], [-4.616, -3.078, -9.306], [-4.616, -9.226, -9.305], [-1.556, -3.077, -9.27], [-7.714, -9.229, -9.27], [-7.691, -6.152, -9.253], [-4.598, -6.153, -9.192], [-6.157, -9.226, -8.203], [-6.156, -3.08, -8.203], [-3.09, -3.069, -8.174], [-0.011, -0.001, -8.174], [-6.153, -6.153, -8.161], [-3.068, -6.153, -8.117], [-6.164, -1.545, -7.099], [-3.085, -1.526, -7.099], [-6.158, -7.699, -7.09], [-6.157, -4.608, -7.09], [-3.074, -4.6, -7.067], [-3.074, -7.706, -7.066], [-4.623, -1.536, -5.998], [-1.544, -1.538, -5.998], [-4.621, -4.611, -5.987], [-4.621, -7.699, -5.986], [-7.69, -4.608, -5.984], [-7.69, -7.702, -5.984], [-1.539, -3.072, -4.901], [-1.541, -0.002, -4.903], [-4.619, -3.073, -4.903], [-4.618, -0.003, -4.9], [-7.694, -6.155, -4.903], [-4.62, -6.155, -4.903], [-6.157, -6.157, -3.81], [-6.157, -3.079, -3.81], [-3.079, -6.157, -3.81], [-3.079, -3.079, -3.81], [-3.079, 0.0, -3.81], [0.0, 0.0, -3.81], [-6.157, -4.618, -2.721], [-6.157, -1.539, -2.721], [-3.079, -4.618, -2.721], [-3.079, -1.539, -2.721], [-6.157, -7.696, -2.721], [-3.079, -7.696, -2.721], [-4.618, -7.696, -1.633], [-4.618, -4.618, -1.633], [-7.696, -7.696, -1.633], [-1.539, -4.618, -1.633], [-1.539, -1.539, -1.633], [-4.618, -1.539, -1.633], [-4.618, -6.157, -0.544], [-4.618, -3.079, -0.544], [-7.696, -6.157, -0.544], [-1.539, -3.079, -0.544], [-1.539, 0.0, -0.544], [-4.618, 0.0, -0.544], [-3.079, -9.236, 0.544], [-3.079, -6.157, 0.544], [-6.157, -9.236, 0.544], [-6.157, -6.157, 0.544], [-6.157, -3.079, 0.544], [-3.079, -3.079, 0.544], [-3.079, -7.696, 1.633], [-3.079, -4.618, 1.633], [-6.157, -7.696, 1.633], [-6.157, -4.618, 1.633], [-6.157, -1.539, 1.633], [-3.079, -1.539, 1.633], [-4.618, -1.539, 2.721], [-7.696, -7.696, 2.721], [-1.539, -1.539, 2.721], [-4.618, -7.696, 2.721], [-4.618, -4.618, 2.721], [-1.539, -4.618, 2.721], [-7.696, -9.236, 3.81], [-7.696, -6.157, 3.81], [-4.618, -9.236, 3.81], [-4.618, -6.157, 3.81], [-4.618, -3.079, 3.81], [-1.539, -3.079, 3.81], [-3.077, -3.072, 4.905], [-6.156, -9.245, 4.905], [-6.158, -3.074, 4.899], [-3.079, -9.243, 4.899], [-3.078, -6.158, 4.899], [-6.157, -6.161, 4.899], [-3.08, -7.707, 5.979], [-6.159, -4.612, 5.979], [-3.078, -4.611, 5.985], [-6.156, -7.708, 5.986], [-6.161, -1.541, 6.001], [-3.072, -1.541, 6.021], [-4.623, -4.618, 7.064], [-7.702, -7.703, 7.064], [-4.613, -7.724, 7.07], [-1.535, -4.598, 7.07], [-4.629, -1.543, 7.102], [-1.524, -1.543, 7.127], [-4.623, -6.18, 8.111], [-7.702, -6.14, 8.112], [-4.631, -3.097, 8.171], [-7.71, -9.224, 8.17], [-4.6, -9.231, 8.221], [-1.522, -3.091, 8.222], [-6.168, -6.216, 9.195], [-3.09, -6.107, 9.196], [-6.176, -9.24, 9.285], [-3.096, -3.084, 9.285], [-6.128, -3.156, 9.363], [-9.207, -9.163, 9.362], [-6.361, -7.67, 10.895], [-3.287, -4.655, 10.897], [-3.369, -1.546, 10.93], [-5.825, -4.973, 10.988], [-5.867, -1.541, 10.988], [-2.747, -7.352, 10.989], [-7.808, -9.033, 12.139], [-4.732, -3.289, 12.138], [-7.731, -5.358, 12.192], [-4.653, -6.974, 12.2], [-1.573, -1.546, 12.278], [-5.734, -8.917, 13.321], [-2.656, -3.415, 13.318], [-5.646, -5.201, 13.467], [-2.571, -7.125, 13.471], [-5.684, -1.542, 13.502], [-3.616, -5.233, 14.721], [-6.751, -3.4, 14.644], [-3.623, -1.541, 14.736], [-3.673, -8.927, 14.656], [-6.696, -7.093, 14.712], [-2.648, -7.08, 15.932], [-5.731, -5.252, 15.927], [-2.613, -3.384, 15.903], [-5.766, -1.549, 15.934], [-5.698, -8.928, 15.911], [-7.8, -5.233, 17.171], [-4.713, -3.395, 17.113], [-1.651, -1.548, 17.19], [-7.792, -8.933, 17.13], [-4.717, -7.097, 17.178], [-2.638, -7.076, 18.408], [-5.699, -5.241, 18.397], [-2.687, -3.393, 18.399], [-5.687, -1.541, 18.396], [-5.743, -8.951, 18.412], [-3.642, -5.252, 19.698], [-6.728, -3.393, 19.568], [-3.643, -1.532, 19.707], [-3.654, -8.954, 19.62], [-6.732, -7.069, 19.632], [-2.654, -7.16, 20.89], [-5.761, -5.214, 20.869], [-2.573, -3.39, 20.869], [-5.766, -1.578, 20.869], [-5.718, -8.858, 20.896], [-7.827, -5.266, 22.122], [-4.685, -3.394, 22.067], [-1.668, -1.523, 22.128], [-7.784, -8.921, 22.148], [-4.704, -7.104, 22.167]]}, "structure_relaxed_in_r2scan": {"lattice_angstrom": [[-6.157, 0.0, 0.0], [-3.079, -9.236, 0.0], [3.352, 2.744, 37.87]], "species": ["Ni", "Ni", "Ni", "Ni", "Ni", "As", "As", "As", "As", "As", "Ni", "Ni", "Ni", "Ni", "Ni", "Si", "Si", "Si", "Si", "Si", "Si", "C", "C", "C", "C", "C", "C", "Si", "Si", "Si", "Si", "Si", "Si", "C", "C", "C", "C", "C", "C", "Si", "Si", "Si", "Si", "Si", "Si", "C", "C", "C", "C", "C", "C", "Si", "Si", "Si", "Si", "Si", "Si", "C", "C", "C", "C", "C", "C", "Si", "Si", "Si", "Si", "Si", "Si", "C", "C", "C", "C", "C", "C", "Si", "Si", "Si", "Si", "Si", "Si", "C", "C", "C", "C", "C", "C", "Si", "Si", "Si", "Si", "Si", "Si", "C", "C", "C", "C", "C", "C", "Si", "Si", "Si", "Si", "Si", "Si", "C", "C", "C", "C", "C", "C", "Si", "Si", "Si", "Si", "Si", "Si", "C", "C", "C", "C", "C", "C", "Si", "Si", "Si", "Si", "Si", "Si", "Ni", "Ni", "Ni", "Ni", "Ni", "Ni", "As", "As", "As", "As", "As", "Ni", "Ni", "Ni", "Ni", "Ni", "As", "As", "As", "As", "As", "Ni", "Ni", "Ni", "Ni", "Ni", "As", "As", "As", "As", "As", "Ni", "Ni", "Ni", "Ni", "Ni", "As", "As", "As", "As", "As", "Ni", "Ni", "Ni", "Ni", "Ni", "As", "As", "As", "As", "As"], "cartesian_positions_angstrom": [[-2.808, -8.023, -14.54], [-2.79, -4.277, -14.538], [-2.922, -0.633, -14.48], [-6.016, -2.439, -14.478], [-6.067, -6.163, -14.44], [-3.855, -6.147, -13.617], [-3.968, -2.616, -13.232], [-0.886, -0.455, -13.227], [-6.856, -4.339, -12.494], [-6.857, -7.972, -12.501], [-3.082, -7.717, -12.111], [-3.082, -4.59, -12.108], [-2.979, -0.994, -12.036], [-6.061, -2.084, -12.036], [-5.431, -6.158, -11.975], [-4.574, -1.52, -10.406], [-1.497, -1.554, -10.404], [-4.461, -7.653, -10.351], [-4.455, -4.658, -10.348], [-1.738, -4.617, -10.302], [-7.891, -7.69, -10.306], [-4.609, -3.084, -9.302], [-4.609, -9.226, -9.302], [-1.553, -3.074, -9.265], [-7.709, -9.234, -9.267], [-7.702, -6.155, -9.253], [-4.592, -6.156, -9.207], [-6.152, -9.227, -8.204], [-6.152, -3.083, -8.204], [-3.084, -3.073, -8.172], [-0.005, -0.002, -8.172], [-6.147, -6.156, -8.169], [-3.068, -6.156, -8.116], [-6.161, -1.545, -7.097], [-3.084, -1.53, -7.096], [-6.155, -7.699, -7.092], [-6.154, -4.613, -7.092], [-3.074, -4.606, -7.064], [-3.073, -7.706, -7.064], [-4.621, -1.536, -5.997], [-1.542, -1.54, -5.999], [-4.62, -4.614, -5.988], [-4.62, -7.699, -5.988], [-7.689, -4.61, -5.986], [-7.689, -7.702, -5.985], [-1.539, -3.074, -4.902], [-1.541, -0.002, -4.904], [-4.619, -3.075, -4.904], [-4.617, -0.002, -4.901], [-7.693, -6.156, -4.904], [-4.62, -6.157, -4.903], [-6.157, -6.157, -3.81], [-6.157, -3.079, -3.81], [-3.079, -6.157, -3.81], [-3.079, -3.079, -3.81], [-3.079, 0.0, -3.81], [0.0, 0.0, -3.81], [-6.157, -4.618, -2.721], [-6.157, -1.539, -2.721], [-3.079, -4.618, -2.721], [-3.079, -1.539, -2.721], [-6.157, -7.696, -2.721], [-3.079, -7.696, -2.721], [-4.618, -7.696, -1.633], [-4.618, -4.618, -1.633], [-7.696, -7.696, -1.633], [-1.539, -4.618, -1.633], [-1.539, -1.539, -1.633], [-4.618, -1.539, -1.633], [-4.618, -6.157, -0.544], [-4.618, -3.079, -0.544], [-7.696, -6.157, -0.544], [-1.539, -3.079, -0.544], [-1.539, 0.0, -0.544], [-4.618, 0.0, -0.544], [-3.079, -9.236, 0.544], [-3.079, -6.157, 0.544], [-6.157, -9.236, 0.544], [-6.157, -6.157, 0.544], [-6.157, -3.079, 0.544], [-3.079, -3.079, 0.544], [-3.079, -7.696, 1.633], [-3.079, -4.618, 1.633], [-6.157, -7.696, 1.633], [-6.157, -4.618, 1.633], [-6.157, -1.539, 1.633], [-3.079, -1.539, 1.633], [-4.618, -1.539, 2.721], [-7.696, -7.696, 2.721], [-1.539, -1.539, 2.721], [-4.618, -7.696, 2.721], [-4.618, -4.618, 2.721], [-1.539, -4.618, 2.721], [-7.696, -9.236, 3.81], [-7.696, -6.157, 3.81], [-4.618, -9.236, 3.81], [-4.618, -6.157, 3.81], [-4.618, -3.079, 3.81], [-1.539, -3.079, 3.81], [-3.077, -3.072, 4.908], [-6.155, -9.244, 4.908], [-6.156, -3.074, 4.899], [-3.078, -9.241, 4.899], [-3.077, -6.156, 4.902], [-6.156, -6.16, 4.901], [-3.078, -7.704, 5.979], [-6.156, -4.613, 5.977], [-3.075, -4.612, 5.988], [-6.154, -7.705, 5.988], [-6.156, -1.54, 5.993], [-3.068, -1.54, 6.02], [-4.621, -4.616, 7.069], [-7.7, -7.702, 7.07], [-4.608, -7.714, 7.075], [-1.529, -4.603, 7.072], [-4.627, -1.54, 7.101], [-1.513, -1.54, 7.12], [-4.623, -6.172, 8.127], [-7.701, -6.144, 8.125], [-4.624, -3.092, 8.169], [-7.703, -9.227, 8.172], [-4.587, -9.229, 8.212], [-1.507, -3.088, 8.207], [-6.166, -6.22, 9.201], [-3.086, -6.096, 9.2], [-6.154, -9.226, 9.258], [-3.074, -3.102, 9.251], [-6.122, -3.162, 9.338], [-9.201, -9.153, 9.342], [-6.367, -7.685, 10.901], [-3.277, -4.629, 10.9], [-3.412, -1.554, 10.887], [-5.853, -4.939, 10.997], [-5.892, -1.546, 10.983], [-2.773, -7.378, 10.994], [-7.822, -9.04, 12.123], [-4.74, -3.277, 12.129], [-7.75, -5.345, 12.2], [-4.672, -6.944, 12.17], [-1.618, -1.52, 12.226], [-5.752, -8.898, 13.321], [-2.67, -3.378, 13.322], [-5.665, -5.201, 13.458], [-2.6, -7.098, 13.455], [-5.73, -1.535, 13.479], [-3.623, -5.235, 14.722], [-6.757, -3.39, 14.634], [-3.641, -1.544, 14.735], [-3.673, -8.914, 14.631], [-6.705, -7.086, 14.707], [-2.627, -7.106, 15.923], [-5.736, -5.252, 15.916], [-2.617, -3.402, 15.897], [-5.753, -1.562, 15.921], [-5.696, -8.94, 15.884], [-7.801, -5.248, 17.19], [-4.714, -3.41, 17.137], [-1.647, -1.565, 17.181], [-7.796, -8.953, 17.146], [-4.72, -7.112, 17.16], [-2.669, -7.076, 18.41], [-5.695, -5.243, 18.408], [-2.685, -3.386, 18.411], [-5.695, -1.549, 18.414], [-5.75, -8.961, 18.398], [-3.66, -5.24, 19.706], [-6.74, -3.374, 19.572], [-3.657, -1.527, 19.709], [-3.665, -8.934, 19.611], [-6.739, -7.06, 19.606], [-2.648, -7.142, 20.905], [-5.818, -5.176, 20.903], [-2.596, -3.388, 20.91], [-5.808, -1.565, 20.901], [-5.731, -8.85, 20.894], [-7.845, -5.262, 22.185], [-4.686, -3.398, 22.111], [-1.682, -1.537, 22.181], [-7.789, -8.924, 22.166], [-4.708, -7.108, 22.171]]}}, {"contact_face": "(0001)", "contact_strains_percent": [3.4, -4.9], "area_angstrom2": 66.3, "formula": "C63As36Ni43Si70", "electron_barrier_eV": 0.81, "hole_barrier_eV": 1.42, "interface_energy_J_per_m2": 1.36, "k_mesh": [4, 4, 1], "largest_force_eV_per_angstrom": 0.1, "relaxation_settled": true, "thickest_mixed_layer_angstrom": 0.0, "contact_atoms": 79, "contact_atoms_over_3.6_angstrom_from_the_semiconductors": 54, "structure_from_the_learned_potential": {"lattice_angstrom": [[3.079, 6.157, 0.0], [-9.236, 3.079, 0.0], [3.717, 0.661, 38.044]], "species": ["Ni", "Ni", "Ni", "Ni", "Ni", "Ni", "As", "As", "As", "As", "As", "As", "Ni", "Ni", "Ni", "Ni", "Ni", "Ni", "Si", "Si", "Si", "Si", "Si", "Si", "Si", "C", "C", "C", "C", "C", "C", "C", "Si", "Si", "Si", "Si", "Si", "Si", "Si", "C", "C", "C", "C", "C", "C", "C", "Si", "Si", "Si", "Si", "Si", "Si", "Si", "C", "C", "C", "C", "C", "C", "C", "Si", "Si", "Si", "Si", "Si", "Si", "Si", "C", "C", "C", "C", "C", "C", "C", "Si", "Si", "Si", "Si", "Si", "Si", "Si", "C", "C", "C", "C", "C", "C", "C", "Si", "Si", "Si", "Si", "Si", "Si", "Si", "C", "C", "C", "C", "C", "C", "C", "Si", "Si", "Si", "Si", "Si", "Si", "Si", "C", "C", "C", "C", "C", "C", "C", "Si", "Si", "Si", "Si", "Si", "Si", "Si", "C", "C", "C", "C", "C", "C", "C", "Si", "Si", "Si", "Si", "Si", "Si", "Si", "C", "C", "C", "C", "C", "C", "C", "Si", "Si", "Si", "Si", "Si", "Si", "Si", "Ni", "Ni", "Ni", "Ni", "Ni", "Ni", "Ni", "As", "As", "As", "As", "As", "As", "Ni", "Ni", "Ni", "Ni", "Ni", "Ni", "As", "As", "As", "As", "As", "As", "Ni", "Ni", "Ni", "Ni", "Ni", "Ni", "As", "As", "As", "As", "As", "As", "Ni", "Ni", "Ni", "Ni", "Ni", "Ni", "As", "As", "As", "As", "As", "As", "Ni", "Ni", "Ni", "Ni", "Ni", "Ni", "As", "As", "As", "As", "As", "As"], "cartesian_positions_angstrom": [[-6.039, 7.26, -14.568], [-0.408, 4.269, -14.542], [-2.426, 7.21, -14.519], [-3.987, 4.158, -14.395], [-1.897, 1.109, -14.364], [-7.533, 4.178, -14.375], [1.412, 3.193, -13.24], [-0.078, 0.045, -13.24], [-5.729, 3.071, -13.224], [-4.35, 6.255, -13.22], [-1.99, 3.114, -13.168], [-0.657, 6.364, -13.101], [-0.244, 4.386, -12.058], [-6.155, 7.386, -12.052], [-2.691, 7.312, -12.033], [-6.104, 4.911, -12.011], [-3.078, 4.72, -11.988], [-0.194, 1.881, -11.972], [-4.546, 7.67, -10.45], [1.477, 4.601, -10.425], [-7.72, 4.649, -10.42], [-4.603, 4.645, -10.342], [-1.765, 1.562, -10.336], [-4.362, 1.537, -10.322], [-1.599, 4.628, -10.294], [-7.686, 3.078, -9.337], [1.527, 6.138, -9.288], [1.518, 3.084, -9.268], [-4.608, 3.097, -9.254], [-4.6, 6.184, -9.248], [-1.511, 6.16, -9.209], [-1.572, 3.087, -9.209], [-6.154, 9.228, -8.223], [-6.162, 3.086, -8.203], [-6.162, 6.173, -8.191], [-0.01, 3.075, -8.17], [-3.069, 6.177, -8.159], [0.017, 6.14, -8.147], [-3.091, 3.098, -8.133], [0.002, 1.523, -7.101], [-6.162, 4.626, -7.102], [-6.156, 7.707, -7.096], [-3.081, 7.718, -7.084], [-3.078, 1.538, -7.068], [0.005, 4.606, -7.063], [-3.083, 4.638, -7.06], [-7.697, 4.616, -6.003], [-4.62, 7.705, -5.996], [-1.533, 1.535, -5.993], [-4.628, 4.627, -5.991], [1.546, 4.616, -5.99], [-4.621, 1.544, -5.987], [-1.539, 4.619, -5.981], [-1.537, 3.076, -4.898], [-1.541, 6.161, -4.895], [-7.694, 6.153, -4.902], [1.541, 6.156, -4.898], [-4.62, 3.084, -4.898], [-4.622, 6.165, -4.9], [-7.697, 3.083, -4.901], [0.0, 0.0, -3.81], [0.0, 3.079, -3.81], [-6.157, 3.079, -3.81], [-6.157, 6.157, -3.81], [0.0, 6.157, -3.81], [-3.079, 3.079, -3.81], [-3.079, 6.157, -3.81], [0.0, 1.539, -2.721], [0.0, 4.618, -2.721], [-6.157, 4.618, -2.721], [-6.157, 7.696, -2.721], [-3.079, 1.539, -2.721], [-3.079, 4.618, -2.721], [-3.079, 7.696, -2.721], [-4.618, 7.696, -1.633], [-7.696, 4.618, -1.633], [-4.618, 1.539, -1.633], [-4.618, 4.618, -1.633], [1.539, 4.618, -1.633], [-1.539, 1.539, -1.633], [-1.539, 4.618, -1.633], [-7.696, 3.079, -0.544], [-7.696, 6.157, -0.544], [-4.618, 3.079, -0.544], [-4.618, 6.157, -0.544], [1.539, 6.157, -0.544], [-1.539, 3.079, -0.544], [-1.539, 6.157, -0.544], [-3.079, 6.157, 0.544], [-6.157, 3.079, 0.544], [0.0, 6.157, 0.544], [-3.079, 3.079, 0.544], [-6.157, 6.157, 0.544], [0.0, 0.0, 0.544], [0.0, 3.079, 0.544], [-3.079, 7.696, 1.633], [-6.157, 4.618, 1.633], [-3.079, 1.539, 1.633], [-3.079, 4.618, 1.633], [-6.157, 7.696, 1.633], [0.0, 1.539, 1.633], [0.0, 4.618, 1.633], [-1.539, 4.618, 2.721], [-4.618, 1.539, 2.721], [1.539, 4.618, 2.721], [-1.539, 1.539, 2.721], [-4.618, 4.618, 2.721], [-4.618, 7.696, 2.721], [-7.696, 4.618, 2.721], [-1.539, 6.157, 3.81], [-4.618, 3.079, 3.81], [1.539, 6.157, 3.81], [-1.539, 3.079, 3.81], [-4.618, 6.157, 3.81], [-7.696, 3.079, 3.81], [1.539, 3.079, 3.81], [-0.003, 3.078, 4.901], [0.001, 6.153, 4.905], [-6.158, 6.153, 4.895], [-0.003, 0.001, 4.904], [-3.078, 3.078, 4.904], [-3.074, 6.152, 4.897], [-6.155, 3.081, 4.904], [-3.075, 7.689, 5.981], [-6.166, 7.686, 5.98], [-3.071, 1.537, 5.996], [-3.071, 4.619, 5.997], [-0.014, 4.61, 5.998], [-6.153, 4.626, 6.0], [-0.0, 1.546, 5.999], [-4.62, 7.68, 7.055], [-1.536, 7.684, 7.074], [1.53, 4.594, 7.074], [-4.605, 4.636, 7.089], [-7.697, 4.626, 7.091], [-1.535, 1.553, 7.1], [-1.546, 4.605, 7.115], [-7.687, 3.052, 8.124], [-4.587, 3.076, 8.129], [1.544, 6.141, 8.125], [-1.56, 6.15, 8.191], [-4.626, 6.184, 8.19], [1.522, 3.078, 8.201], [-1.539, 3.079, 8.243], [-6.124, 3.066, 9.18], [-6.148, 9.168, 9.201], [0.016, 6.147, 9.224], [-6.168, 6.183, 9.318], [-3.095, 6.243, 9.336], [-3.11, 3.061, 9.339], [0.011, 3.069, 9.393], [-6.43, 4.477, 10.837], [-2.865, 1.392, 10.934], [-3.716, 4.675, 10.96], [0.111, 1.244, 10.965], [-2.474, 7.976, 10.993], [0.038, 4.804, 11.021], [-6.189, 7.829, 11.014], [-1.981, 5.856, 11.905], [-7.396, 2.743, 12.033], [1.544, 6.019, 12.246], [-5.578, 5.926, 12.328], [-3.822, 2.867, 12.435], [-0.066, 2.96, 12.443], [-7.455, 4.809, 13.357], [-1.902, 1.86, 13.456], [-3.709, 5.047, 13.5], [-2.448, 7.832, 13.514], [-0.356, 5.038, 13.53], [-5.914, 7.983, 13.542], [1.542, 3.835, 14.701], [0.012, 0.802, 14.788], [-0.525, 6.974, 14.842], [-4.105, 6.941, 14.876], [-2.047, 3.885, 14.782], [-5.649, 3.861, 14.659], [-5.938, 7.95, 16.033], [-7.457, 4.913, 15.991], [-1.801, 1.837, 16.022], [-5.397, 1.882, 16.025], [-0.249, 4.837, 16.02], [-3.939, 4.826, 16.007], [-5.713, 5.9, 17.294], [-7.234, 2.85, 17.26], [1.488, 5.908, 17.25], [-2.112, 5.904, 17.217], [-0.044, 2.829, 17.316], [-3.637, 2.833, 17.331], [-5.909, 7.975, 18.532], [-7.47, 4.876, 18.538], [-1.812, 1.771, 18.544], [-5.405, 1.76, 18.535], [-0.283, 4.922, 18.535], [-3.851, 4.92, 18.525], [1.55, 3.864, 19.786], [0.014, 0.786, 19.813], [-0.505, 6.936, 19.828], [-4.09, 6.937, 19.818], [-2.037, 3.866, 19.778], [-5.639, 3.874, 19.756], [-5.914, 7.961, 21.03], [-7.452, 4.901, 21.066], [-1.805, 1.822, 21.051], [-5.414, 1.854, 21.027], [-0.267, 4.857, 21.068], [-3.884, 4.86, 21.049], [-5.68, 5.895, 22.293], [-7.229, 2.87, 22.309], [1.493, 5.873, 22.296], [-2.096, 5.87, 22.239], [-0.026, 2.81, 22.34], [-3.625, 2.842, 22.328]]}, "structure_relaxed_in_r2scan": {"lattice_angstrom": [[3.079, 6.157, 0.0], [-9.236, 3.079, 0.0], [3.712, 0.633, 38.053]], "species": ["Ni", "Ni", "Ni", "Ni", "Ni", "Ni", "As", "As", "As", "As", "As", "As", "Ni", "Ni", "Ni", "Ni", "Ni", "Ni", "Si", "Si", "Si", "Si", "Si", "Si", "Si", "C", "C", "C", "C", "C", "C", "C", "Si", "Si", "Si", "Si", "Si", "Si", "Si", "C", "C", "C", "C", "C", "C", "C", "Si", "Si", "Si", "Si", "Si", "Si", "Si", "C", "C", "C", "C", "C", "C", "C", "Si", "Si", "Si", "Si", "Si", "Si", "Si", "C", "C", "C", "C", "C", "C", "C", "Si", "Si", "Si", "Si", "Si", "Si", "Si", "C", "C", "C", "C", "C", "C", "C", "Si", "Si", "Si", "Si", "Si", "Si", "Si", "C", "C", "C", "C", "C", "C", "C", "Si", "Si", "Si", "Si", "Si", "Si", "Si", "C", "C", "C", "C", "C", "C", "C", "Si", "Si", "Si", "Si", "Si", "Si", "Si", "C", "C", "C", "C", "C", "C", "C", "Si", "Si", "Si", "Si", "Si", "Si", "Si", "C", "C", "C", "C", "C", "C", "C", "Si", "Si", "Si", "Si", "Si", "Si", "Si", "Ni", "Ni", "Ni", "Ni", "Ni", "Ni", "Ni", "As", "As", "As", "As", "As", "As", "Ni", "Ni", "Ni", "Ni", "Ni", "Ni", "As", "As", "As", "As", "As", "As", "Ni", "Ni", "Ni", "Ni", "Ni", "Ni", "As", "As", "As", "As", "As", "As", "Ni", "Ni", "Ni", "Ni", "Ni", "Ni", "As", "As", "As", "As", "As", "As", "Ni", "Ni", "Ni", "Ni", "Ni", "Ni", "As", "As", "As", "As", "As", "As"], "cartesian_positions_angstrom": [[-6.037, 7.289, -14.551], [-0.431, 4.297, -14.505], [-2.465, 7.238, -14.504], [-3.992, 4.198, -14.397], [-1.906, 1.151, -14.36], [-7.524, 4.216, -14.385], [1.42, 3.216, -13.253], [-0.078, 0.093, -13.235], [-5.736, 3.088, -13.205], [-4.371, 6.274, -13.191], [-1.979, 3.136, -13.122], [-0.671, 6.392, -13.107], [-0.166, 4.426, -12.052], [-6.164, 7.419, -12.051], [-2.693, 7.313, -12.02], [-6.121, 4.925, -11.99], [-3.152, 4.692, -11.993], [-0.186, 1.916, -11.93], [-4.555, 7.656, -10.425], [1.485, 4.594, -10.388], [-7.71, 4.63, -10.378], [-4.604, 4.624, -10.308], [-1.763, 1.547, -10.302], [-4.352, 1.528, -10.312], [-1.599, 4.622, -10.31], [-7.686, 3.06, -9.33], [1.527, 6.128, -9.274], [1.522, 3.075, -9.259], [-4.605, 3.08, -9.247], [-4.603, 6.173, -9.246], [-1.514, 6.15, -9.22], [-1.564, 3.087, -9.216], [-6.154, 9.219, -8.212], [-6.159, 3.072, -8.196], [-6.16, 6.164, -8.181], [-0.01, 3.069, -8.167], [-3.067, 6.17, -8.16], [0.011, 6.129, -8.143], [-3.086, 3.092, -8.131], [0.001, 1.519, -7.097], [-6.16, 4.614, -7.098], [-6.156, 7.698, -7.091], [-3.08, 7.707, -7.08], [-3.078, 1.532, -7.069], [0.006, 4.6, -7.06], [-3.079, 4.632, -7.06], [-7.697, 4.612, -6.0], [-4.62, 7.699, -5.994], [-1.534, 1.53, -5.99], [-4.625, 4.622, -5.99], [1.546, 4.612, -5.987], [-4.619, 1.541, -5.986], [-1.537, 4.617, -5.979], [-1.537, 3.073, -4.899], [-1.54, 6.158, -4.896], [-7.694, 6.15, -4.902], [1.541, 6.152, -4.898], [-4.619, 3.081, -4.9], [-4.621, 6.16, -4.901], [-7.697, 3.078, -4.902], [0.0, 0.0, -3.81], [0.0, 3.079, -3.81], [-6.157, 3.079, -3.81], [-6.157, 6.157, -3.81], [0.0, 6.157, -3.81], [-3.079, 3.079, -3.81], [-3.079, 6.157, -3.81], [0.0, 1.539, -2.721], [0.0, 4.618, -2.721], [-6.157, 4.618, -2.721], [-6.157, 7.696, -2.721], [-3.079, 1.539, -2.721], [-3.079, 4.618, -2.721], [-3.079, 7.696, -2.721], [-4.618, 7.696, -1.633], [-7.696, 4.618, -1.633], [-4.618, 1.539, -1.633], [-4.618, 4.618, -1.633], [1.539, 4.618, -1.633], [-1.539, 1.539, -1.633], [-1.539, 4.618, -1.633], [-7.696, 3.079, -0.544], [-7.696, 6.157, -0.544], [-4.618, 3.079, -0.544], [-4.618, 6.157, -0.544], [1.539, 6.157, -0.544], [-1.539, 3.079, -0.544], [-1.539, 6.157, -0.544], [-3.079, 6.157, 0.544], [-6.157, 3.079, 0.544], [0.0, 6.157, 0.544], [-3.079, 3.079, 0.544], [-6.157, 6.157, 0.544], [0.0, 0.0, 0.544], [0.0, 3.079, 0.544], [-3.079, 7.696, 1.633], [-6.157, 4.618, 1.633], [-3.079, 1.539, 1.633], [-3.079, 4.618, 1.633], [-6.157, 7.696, 1.633], [0.0, 1.539, 1.633], [0.0, 4.618, 1.633], [-1.539, 4.618, 2.721], [-4.618, 1.539, 2.721], [1.539, 4.618, 2.721], [-1.539, 1.539, 2.721], [-4.618, 4.618, 2.721], [-4.618, 7.696, 2.721], [-7.696, 4.618, 2.721], [-1.539, 6.157, 3.81], [-4.618, 3.079, 3.81], [1.539, 6.157, 3.81], [-1.539, 3.079, 3.81], [-4.618, 6.157, 3.81], [-7.696, 3.079, 3.81], [1.539, 3.079, 3.81], [-0.002, 3.08, 4.899], [0.002, 6.156, 4.898], [-6.156, 6.157, 4.893], [-0.001, 0.002, 4.9], [-3.078, 3.08, 4.902], [-3.074, 6.154, 4.893], [-6.155, 3.082, 4.901], [-3.072, 7.69, 5.978], [-6.16, 7.691, 5.977], [-3.07, 1.536, 5.992], [-3.071, 4.624, 5.992], [-0.007, 4.617, 5.988], [-6.15, 4.628, 5.996], [0.003, 1.545, 5.997], [-4.615, 7.685, 7.051], [-1.535, 7.69, 7.068], [1.533, 4.604, 7.065], [-4.603, 4.637, 7.084], [-7.69, 4.632, 7.086], [-1.534, 1.547, 7.091], [-1.539, 4.617, 7.096], [-7.675, 3.056, 8.122], [-4.588, 3.081, 8.128], [1.545, 6.138, 8.139], [-1.551, 6.158, 8.185], [-4.621, 6.184, 8.189], [1.529, 3.093, 8.184], [-1.53, 3.09, 8.202], [-6.12, 3.065, 9.183], [-6.136, 9.185, 9.185], [0.013, 6.157, 9.232], [-6.172, 6.192, 9.298], [-3.086, 6.228, 9.313], [-3.08, 3.047, 9.278], [0.007, 3.066, 9.34], [-6.478, 4.493, 10.839], [-2.789, 1.489, 10.912], [-3.654, 4.616, 10.933], [0.106, 1.293, 10.923], [-2.572, 7.915, 10.987], [-0.072, 4.785, 11.029], [-6.089, 7.835, 11.024], [-2.018, 5.854, 11.959], [-7.373, 2.774, 12.123], [1.526, 5.992, 12.164], [-5.566, 5.929, 12.299], [-3.823, 2.825, 12.446], [-0.097, 2.942, 12.459], [-7.459, 4.865, 13.341], [-1.894, 1.816, 13.463], [-3.763, 5.002, 13.471], [-2.499, 7.89, 13.497], [-0.348, 5.012, 13.514], [-5.944, 7.981, 13.516], [1.537, 3.836, 14.689], [-0.01, 0.796, 14.756], [-0.544, 6.962, 14.813], [-4.134, 6.927, 14.848], [-2.063, 3.86, 14.754], [-5.664, 3.873, 14.682], [-5.934, 7.931, 16.027], [-7.456, 4.899, 15.985], [-1.806, 1.806, 16.035], [-5.387, 1.857, 16.018], [-0.23, 4.807, 16.004], [-3.912, 4.809, 16.013], [-5.702, 5.888, 17.295], [-7.229, 2.834, 17.249], [1.495, 5.898, 17.266], [-2.093, 5.891, 17.235], [-0.039, 2.811, 17.298], [-3.634, 2.819, 17.31], [-5.925, 7.986, 18.536], [-7.488, 4.869, 18.54], [-1.829, 1.793, 18.556], [-5.437, 1.783, 18.529], [-0.29, 4.913, 18.53], [-3.859, 4.915, 18.54], [1.531, 3.872, 19.807], [-0.016, 0.795, 19.829], [-0.537, 6.945, 19.817], [-4.121, 6.951, 19.822], [-2.062, 3.881, 19.807], [-5.664, 3.881, 19.778], [-5.925, 7.974, 21.058], [-7.472, 4.899, 21.078], [-1.83, 1.84, 21.074], [-5.437, 1.867, 21.043], [-0.278, 4.859, 21.08], [-3.902, 4.865, 21.067], [-5.686, 5.902, 22.327], [-7.235, 2.869, 22.338], [1.486, 5.881, 22.315], [-2.093, 5.876, 22.256], [-0.026, 2.807, 22.385], [-3.628, 2.84, 22.351]]}}, {"contact_face": "(10-10)", "contact_strains_percent": [5.3, -0.4], "area_angstrom2": 56.9, "formula": "C54As24Ni32Si60", "electron_barrier_eV": 0.58, "hole_barrier_eV": 1.65, "interface_energy_J_per_m2": 1.42, "k_mesh": [4, 4, 1], "largest_force_eV_per_angstrom": 0.054, "relaxation_settled": true, "thickest_mixed_layer_angstrom": 0.0, "contact_atoms": 56, "contact_atoms_over_3.6_angstrom_from_the_semiconductors": 36, "structure_from_the_learned_potential": {"lattice_angstrom": [[6.157, 0.0, 0.0], [0.0, 9.236, 0.0], [0.025, -0.826, 35.013]], "species": ["Ni", "Ni", "Ni", "Ni", "Ni", "Ni", "As", "As", "As", "As", "As", "As", "Ni", "Ni", "Ni", "Ni", "Ni", "Ni", "Ni", "Si", "Si", "Si", "Si", "Si", "Si", "C", "C", "C", "C", "C", "C", "Si", "Si", "Si", "Si", "Si", "Si", "C", "C", "C", "C", "C", "C", "Si", "Si", "Si", "Si", "Si", "Si", "C", "C", "C", "C", "C", "C", "Si", "Si", "Si", "Si", "Si", "Si", "C", "C", "C", "C", "C", "C", "Si", "Si", "Si", "Si", "Si", "Si", "C", "C", "C", "C", "C", "C", "Si", "Si", "Si", "Si", "Si", "Si", "C", "C", "C", "C", "C", "C", "Si", "Si", "Si", "Si", "Si", "Si", "C", "C", "C", "C", "C", "C", "Si", "Si", "Si", "Si", "Si", "Si", "C", "C", "C", "C", "C", "C", "Si", "Si", "Si", "Si", "Si", "Si", "C", "C", "C", "C", "C", "C", "Si", "Si", "Si", "Si", "Si", "Si", "Ni", "Ni", "Ni", "Ni", "Ni", "Ni", "Ni", "As", "As", "As", "As", "As", "As", "Ni", "Ni", "Ni", "Ni", "Ni", "Ni", "As", "As", "As", "As", "As", "As", "Ni", "Ni", "Ni", "Ni", "Ni", "Ni", "As", "As", "As", "As", "As", "As"], "cartesian_positions_angstrom": [[4.787, 6.865, -15.193], [4.636, 2.337, -15.106], [0.637, 8.406, -15.02], [0.566, 3.756, -14.964], [2.678, 0.733, -14.926], [2.745, 5.332, -14.884], [0.627, 6.048, -14.132], [2.601, 3.035, -13.986], [4.784, 0.033, -13.981], [4.093, 6.276, -12.994], [1.606, 9.16, -12.913], [5.463, 3.014, -12.915], [1.943, 6.441, -12.288], [3.388, 4.269, -12.119], [3.146, 1.616, -12.104], [3.592, 8.335, -12.074], [5.986, 5.055, -12.055], [6.036, 7.693, -12.037], [5.866, 0.984, -12.004], [1.57, 4.672, -10.521], [1.498, 1.535, -10.463], [1.509, 7.673, -10.383], [4.526, 1.511, -10.315], [4.637, 4.622, -10.308], [4.723, 7.735, -10.257], [1.516, 3.096, -9.353], [1.547, 0.008, -9.299], [1.56, 6.148, -9.263], [4.62, 3.072, -9.249], [4.612, 6.166, -9.23], [4.613, 0.013, -9.173], [3.048, 3.085, -8.205], [0.016, 3.082, -8.194], [0.023, 6.154, -8.168], [0.023, 0.012, -8.156], [3.068, 6.162, -8.158], [3.057, 9.236, -8.152], [3.069, 4.613, -7.091], [0.004, 4.613, -7.089], [3.062, 1.553, -7.091], [0.016, 1.554, -7.083], [0.011, 7.698, -7.08], [3.07, 7.697, -7.068], [4.616, 1.548, -6.002], [4.616, 4.613, -5.999], [4.621, 7.699, -5.991], [1.538, 4.615, -5.988], [1.54, 1.548, -5.982], [1.538, 7.696, -5.977], [1.539, 3.082, -4.894], [1.538, 6.155, -4.897], [1.539, 0.004, -4.897], [4.617, 3.079, -4.904], [4.617, 6.155, -4.907], [4.618, 0.007, -4.907], [3.079, 0.0, -3.81], [3.079, 3.079, -3.81], [3.079, 6.157, -3.81], [6.157, 0.0, -3.81], [6.157, 3.079, -3.81], [6.157, 6.157, -3.81], [3.079, 1.539, -2.721], [3.079, 4.618, -2.721], [3.079, 7.696, -2.721], [6.157, 1.539, -2.721], [6.157, 4.618, -2.721], [6.157, 7.696, -2.721], [4.618, 7.696, -1.633], [4.618, 1.539, -1.633], [4.618, 4.618, -1.633], [1.539, 7.696, -1.633], [1.539, 1.539, -1.633], [1.539, 4.618, -1.633], [4.618, 0.0, -0.544], [4.618, 3.079, -0.544], [4.618, 6.157, -0.544], [1.539, 0.0, -0.544], [1.539, 3.079, -0.544], [1.539, 6.157, -0.544], [0.0, 6.157, 0.544], [0.0, 0.0, 0.544], [0.0, 3.079, 0.544], [3.079, 6.157, 0.544], [3.079, 0.0, 0.544], [3.079, 3.079, 0.544], [0.0, 7.696, 1.633], [0.0, 1.539, 1.633], [0.0, 4.618, 1.633], [3.079, 7.696, 1.633], [3.079, 1.539, 1.633], [3.079, 4.618, 1.633], [1.539, 4.618, 2.721], [1.539, 7.696, 2.721], [1.539, 1.539, 2.721], [4.618, 4.618, 2.721], [4.618, 7.696, 2.721], [4.618, 1.539, 2.721], [1.539, 6.157, 3.81], [1.539, 0.0, 3.81], [1.539, 3.079, 3.81], [4.618, 6.157, 3.81], [4.618, 0.0, 3.81], [4.618, 3.079, 3.81], [3.081, 3.075, 4.893], [3.082, 6.162, 4.9], [3.078, -0.009, 4.9], [6.155, 3.076, 4.897], [6.155, 6.158, 4.898], [6.158, -0.004, 4.9], [3.083, 4.621, 5.977], [3.076, 1.53, 5.981], [0.0, 4.619, 5.988], [6.154, 1.535, 5.99], [6.152, 7.693, 6.0], [3.086, 7.695, 6.016], [1.552, 4.613, 7.058], [4.612, 4.617, 7.069], [4.607, 1.521, 7.07], [1.543, 1.547, 7.068], [1.53, 7.684, 7.087], [4.633, 7.7, 7.118], [4.584, 3.057, 8.118], [1.524, 0.002, 8.145], [1.567, 6.138, 8.17], [1.538, 3.093, 8.163], [4.642, 6.16, 8.198], [4.624, 0.01, 8.231], [0.039, 5.859, 9.224], [6.106, 3.072, 9.221], [3.096, 3.12, 9.268], [3.03, 9.183, 9.286], [0.036, 0.183, 9.306], [3.095, 6.153, 9.34], [2.267, 1.593, 10.728], [5.791, 4.476, 10.931], [3.368, 4.568, 10.971], [3.354, 7.728, 11.002], [6.047, 1.645, 11.005], [1.46, 6.1, 11.197], [0.938, 8.519, 11.182], [5.474, 6.874, 11.713], [4.037, 0.669, 11.692], [1.522, 3.613, 11.86], [4.751, 3.858, 12.914], [0.747, 0.72, 13.009], [2.69, 6.852, 13.043], [4.81, 1.566, 13.798], [2.686, 4.552, 13.809], [2.804, 9.212, 13.806], [0.618, 7.634, 13.808], [4.739, 6.081, 14.069], [0.65, 3.087, 14.06], [2.748, 2.249, 14.881], [4.8, 8.451, 14.854], [0.671, 5.365, 14.917], [3.675, 5.236, 15.987], [5.762, 2.224, 15.988], [1.691, 8.398, 15.895], [1.687, 6.086, 16.963], [3.736, 2.962, 16.979], [5.772, 9.181, 16.933], [5.776, 4.555, 16.977], [1.672, 1.452, 16.941], [3.752, 7.599, 16.89], [1.692, 3.765, 18.0], [3.663, 0.62, 17.939], [5.828, 6.907, 17.881], [2.728, 6.84, 18.995], [4.744, 3.74, 18.999], [0.636, 0.68, 19.013]]}, "structure_relaxed_in_r2scan": {"lattice_angstrom": [[6.157, 0.0, 0.0], [0.0, 9.236, 0.0], [0.112, -0.788, 34.989]], "species": ["Ni", "Ni", "Ni", "Ni", "Ni", "Ni", "As", "As", "As", "As", "As", "As", "Ni", "Ni", "Ni", "Ni", "Ni", "Ni", "Ni", "Si", "Si", "Si", "Si", "Si", "Si", "C", "C", "C", "C", "C", "C", "Si", "Si", "Si", "Si", "Si", "Si", "C", "C", "C", "C", "C", "C", "Si", "Si", "Si", "Si", "Si", "Si", "C", "C", "C", "C", "C", "C", "Si", "Si", "Si", "Si", "Si", "Si", "C", "C", "C", "C", "C", "C", "Si", "Si", "Si", "Si", "Si", "Si", "C", "C", "C", "C", "C", "C", "Si", "Si", "Si", "Si", "Si", "Si", "C", "C", "C", "C", "C", "C", "Si", "Si", "Si", "Si", "Si", "Si", "C", "C", "C", "C", "C", "C", "Si", "Si", "Si", "Si", "Si", "Si", "C", "C", "C", "C", "C", "C", "Si", "Si", "Si", "Si", "Si", "Si", "C", "C", "C", "C", "C", "C", "Si", "Si", "Si", "Si", "Si", "Si", "Ni", "Ni", "Ni", "Ni", "Ni", "Ni", "Ni", "As", "As", "As", "As", "As", "As", "Ni", "Ni", "Ni", "Ni", "Ni", "Ni", "As", "As", "As", "As", "As", "As", "Ni", "Ni", "Ni", "Ni", "Ni", "Ni", "As", "As", "As", "As", "As", "As"], "cartesian_positions_angstrom": [[4.78, 6.745, -15.292], [4.566, 2.334, -15.162], [0.54, 8.4, -14.919], [0.504, 3.79, -14.912], [2.638, 0.717, -14.873], [2.711, 5.295, -14.84], [0.605, 6.1, -14.11], [2.548, 3.004, -13.954], [4.739, 0.066, -13.902], [4.098, 6.238, -13.026], [1.583, 9.193, -12.862], [5.385, 3.0, -12.954], [1.944, 6.306, -12.269], [3.37, 4.237, -12.107], [3.137, 1.604, -12.069], [3.522, 8.266, -12.082], [5.984, 5.011, -12.078], [6.057, 7.687, -12.062], [5.881, 1.025, -11.987], [1.557, 4.655, -10.5], [1.5, 1.534, -10.429], [1.562, 7.666, -10.396], [4.545, 1.519, -10.292], [4.649, 4.62, -10.31], [4.697, 7.745, -10.268], [1.518, 3.096, -9.34], [1.551, -0.007, -9.294], [1.565, 6.144, -9.268], [4.624, 3.079, -9.246], [4.622, 6.169, -9.248], [4.62, 0.013, -9.176], [3.053, 3.086, -8.204], [0.018, 3.083, -8.186], [0.026, 6.157, -8.177], [0.028, 0.007, -8.159], [3.074, 6.16, -8.165], [3.061, 9.232, -8.154], [3.073, 4.614, -7.09], [0.008, 4.618, -7.087], [3.067, 1.552, -7.091], [0.02, 1.55, -7.081], [0.012, 7.695, -7.08], [3.073, 7.694, -7.069], [4.62, 1.545, -6.002], [4.618, 4.614, -5.999], [4.622, 7.697, -5.992], [1.541, 4.618, -5.99], [1.544, 1.547, -5.983], [1.541, 7.694, -5.98], [1.541, 3.082, -4.896], [1.539, 6.155, -4.896], [1.54, 0.002, -4.898], [4.619, 3.079, -4.904], [4.618, 6.155, -4.905], [4.619, 0.004, -4.906], [3.079, 0.0, -3.81], [3.079, 3.079, -3.81], [3.079, 6.157, -3.81], [6.157, 0.0, -3.81], [6.157, 3.079, -3.81], [6.157, 6.157, -3.81], [3.079, 1.539, -2.721], [3.079, 4.618, -2.721], [3.079, 7.696, -2.721], [6.157, 1.539, -2.721], [6.157, 4.618, -2.721], [6.157, 7.696, -2.721], [4.618, 7.696, -1.633], [4.618, 1.539, -1.633], [4.618, 4.618, -1.633], [1.539, 7.696, -1.633], [1.539, 1.539, -1.633], [1.539, 4.618, -1.633], [4.618, 0.0, -0.544], [4.618, 3.079, -0.544], [4.618, 6.157, -0.544], [1.539, 0.0, -0.544], [1.539, 3.079, -0.544], [1.539, 6.157, -0.544], [0.0, 6.157, 0.544], [0.0, 0.0, 0.544], [0.0, 3.079, 0.544], [3.079, 6.157, 0.544], [3.079, 0.0, 0.544], [3.079, 3.079, 0.544], [0.0, 7.696, 1.633], [0.0, 1.539, 1.633], [0.0, 4.618, 1.633], [3.079, 7.696, 1.633], [3.079, 1.539, 1.633], [3.079, 4.618, 1.633], [1.539, 4.618, 2.721], [1.539, 7.696, 2.721], [1.539, 1.539, 2.721], [4.618, 4.618, 2.721], [4.618, 7.696, 2.721], [4.618, 1.539, 2.721], [1.539, 6.157, 3.81], [1.539, 0.0, 3.81], [1.539, 3.079, 3.81], [4.618, 6.157, 3.81], [4.618, 0.0, 3.81], [4.618, 3.079, 3.81], [3.08, 3.078, 4.896], [3.08, 6.164, 4.901], [3.076, -0.008, 4.901], [6.153, 3.079, 4.9], [6.151, 6.158, 4.902], [6.156, -0.004, 4.901], [3.078, 4.624, 5.98], [3.071, 1.532, 5.977], [-0.01, 4.62, 5.994], [6.147, 1.537, 5.985], [6.145, 7.692, 5.999], [3.082, 7.694, 6.011], [1.545, 4.619, 7.065], [4.6, 4.62, 7.083], [4.6, 1.523, 7.068], [1.535, 1.547, 7.064], [1.525, 7.688, 7.083], [4.623, 7.7, 7.122], [4.566, 3.055, 8.121], [1.516, 0.002, 8.131], [1.568, 6.145, 8.174], [1.519, 3.091, 8.155], [4.633, 6.159, 8.214], [4.608, 0.011, 8.221], [0.044, 5.916, 9.245], [6.086, 3.079, 9.212], [3.064, 3.063, 9.264], [3.012, 9.209, 9.288], [0.023, 0.184, 9.272], [3.084, 6.164, 9.357], [2.32, 1.581, 10.835], [5.828, 4.507, 10.938], [3.387, 4.508, 10.95], [3.355, 7.763, 11.02], [6.073, 1.653, 10.951], [1.526, 6.1, 11.248], [0.864, 8.48, 11.145], [5.489, 6.847, 11.714], [4.107, 0.663, 11.751], [1.55, 3.636, 11.898], [4.823, 3.877, 12.926], [0.886, 0.774, 12.935], [2.77, 6.859, 13.076], [4.927, 1.562, 13.802], [2.784, 4.549, 13.837], [2.896, 9.2, 13.856], [0.684, 7.644, 13.757], [4.759, 6.154, 14.185], [0.706, 3.135, 14.094], [2.804, 2.24, 14.888], [4.904, 8.493, 14.886], [0.738, 5.411, 14.924], [3.677, 5.218, 16.007], [5.822, 2.263, 15.993], [1.736, 8.404, 15.895], [1.745, 6.104, 17.0], [3.792, 2.931, 16.978], [5.794, 9.234, 16.97], [5.772, 4.657, 16.992], [1.703, 1.488, 16.953], [3.832, 7.578, 16.885], [1.708, 3.77, 18.015], [3.646, 0.577, 17.942], [5.93, 6.99, 17.9], [2.763, 6.837, 19.035], [4.758, 3.732, 18.967], [0.684, 0.721, 19.027]]}}], "notes_on_the_results": {"notes": ["the search could add or remove atoms at the chemical potentials given, as if from a reservoir, and the interface energy includes what that gained; had the two crystals been their only source, with pure elements left over, the same cells would give 1.94 J/m², or less if those elements reacted in turn"]}, "run_times": ["structure search with the learned potential PET-MAD, 4 runs (170 to 231 atoms): 976 to 1,324 s each on 16 vCPUs (AMD EPYC).", "r²SCAN relaxation in our DFT code, 4 runs (170 to 231 atoms): 144 to 525 s each on 16 vCPUs (AMD EPYC, Intel Xeon).", "r²SCAN single point in our DFT code (231 atoms): 1,226 s on 16 vCPUs (AMD EPYC).", "r²SCAN single point in our DFT code, 3 runs (170 to 212 atoms): 221 to 312 s each on 16 vCPUs (AMD EPYC)."]}